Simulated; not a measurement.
{"formula": "Ta6NiGa2", "space_group": "P-62m", "property": "orbital make-up of the electronic states", "method": {"name": "r²SCAN, with Löwdin's projections of the states", "program": "our DFT code", "known_error": "In our tests on 61 crystals, our DFT code and VASP agreed within 0.05 eV on a centre and 1 point on a share nine times in ten, but another choice of orbitals often changes a share by 10 to 60% of itself, and typically moves a centre by 0.1 eV, or by 0.3 for an early metal's d and 0.7 for a metal's p."}, "notes": ["Our DFT code projects the states on free atoms' orbitals, made orthogonal by Löwdin's method, and our own script averages over energy, so counts and shares are approximate.", "A shell's centre is the mean energy of the middle 80% of its filled states, over all its element's atoms, and its marks are the means around their 10% and 90% points. Its count includes its share of the bonds, so a formally empty shell has one too.", "Energies are from the Fermi level, and states are counted down to −12 eV, or −17 for Ta 5d, Ga 4s and Ga 4p. A shell may have gaps between its marks, so its centre is a mean and needn't be a level. Weight in a distant band can pull a mark far out, and the centre too.", "Densities of states are of both spins, and are converged to about 5%, except beside narrow peaks and in dips. Those at the Fermi level are averaged over about 0.1 eV, so beside a steep edge they take in its tail.", "The rest of the states lies in shells that aren't named, such as most elements' outer s, or in no orbital, as between the atoms. Most metals' empty p shells aren't projected on, so their neighbours' counts and shares take in part of that weight.", "These states are calculated without spin–orbit coupling, which would split Ta 5d."], "values": {"filled_shells": {"Ta 5d": {"electrons_per_atom": 4.0, "centre_eV": -2.19, "lower_mark_eV": -5.0, "upper_mark_eV": -0.6}, "Ni 3d": {"electrons_per_atom": 8.6, "centre_eV": -3.15, "lower_mark_eV": -4.1, "upper_mark_eV": -1.3}, "Ga 4s": {"electrons_per_atom": 1.1, "centre_eV": -7.3, "lower_mark_eV": -9.0, "upper_mark_eV": -3.4}, "Ga 4p": {"electrons_per_atom": 2.5, "centre_eV": -3.02, "lower_mark_eV": -6.1, "upper_mark_eV": -1.0}}, "states_at_the_fermi_level_per_eV_per_atom": 0.5, "mean_states_per_eV_per_atom_in_ranges_from_the_fermi_level": {"−1.5 to 0 eV": 0.92, "−0.3 to 0 eV": 0.55, "0 to 0.3 eV": 0.49, "0 to 1.5 eV": 0.67}, "shares_at_the_fermi_level_percent": {"Ta 5d": 78, "Ni 3d": 11, "Ga 4p": 5, "the rest": 6}, "states_at_the_fermi_level_per_eV_per_atom_of_its_element": {"Ta 5d": 0.59, "Ni 3d": 0.5, "Ga 4s": 0.006, "Ga 4p": 0.11}}, "structure": {"cell": {"a": 7.081, "c": 3.422}, "sites": [["Ta", "3f", 0.4054, 0, 0], ["Ta", "3g", 0.7479, 0, 0.5], ["Ni", "1a", 0, 0, 0], ["Ga", "2d", "1/3", "2/3", 0.5]], "relaxed_in": "r²SCAN", "starting_structure": "a calculated one from the Alexandria database"}, "ground_state": {"method": "r²SCAN", "program": "our DFT code", "energy_above_hull_meV_per_atom": 34, "magnetic_order": "none"}, "notes_on_the_results": {"notes": ["Within 1.5 eV of the Fermi level the density of states, per eV and atom and averaged over about 0.1 eV, is highest (1.49) at −1.00 eV. It stays above half of that from −1.78 to −0.63 eV, which reaches beyond those 1.5 eV. Within 1.5 eV of the Fermi level it is lowest (0.24) at +0.55 eV."]}, "run_times": {"this_property": ["Our DFT code, r²SCAN single point with density of states (9 atoms, 360 k-points, 2,299-point k-mesh for the density of states): 21 s on 16 vCPUs (AMD EPYC)."]}}